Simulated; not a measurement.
{"formula": "Sr2CuNpS5", "space_group": "Cmc2_1", "property": "magnetic ground state among collinear orders", "method": {"name": "r²SCAN", "program": "dft", "known_error": "On compounds of Ce, Yb and the actinides in our tests, it told rightly whether a magnet has a net moment or is an antiferromagnet in 29 of 41, and gave moments to 30 of 43 that have no magnetic order."}, "notes": ["The moments are spins alone, and a site's is that within a sphere whose radius is about 0.4 of its atom's shortest bond.", "A label such as S1 counts that element's sites, in the structure's order.", "The values with spin–orbit coupling rest on a further run, with no atom moved and the spins started along c. All the others leave it out. A small change in an actinide's spin doesn't show that the coupling matters little.", "A partly filled 5f shell has several states in r²SCAN, and a calculation can end in one that is up to 0.1 eV per atom above the lowest, with another gap and another ranking of the magnetic orders.", "The moments on neptunium are the spins alone, without the orbital moment, which opposes the spin and is usually as large or larger. The real moments on neptunium, and their order, may be quite different, or they may vanish.", "r²SCAN puts the filled 5f levels of neptunium too high and the empty ones too low, so the real gap may be much wider than r²SCAN's."], "caution": "Some of these results are doubtful; see the notes after them.", "values": {"magnetic_order": "antiferromagnetic", "kind_of_order_is_decided_in_this_method": true, "net_moment_μB_per_formula_unit": 0.0, "site_moments_μB": {"Cu": [0.2, -0.2], "Np": [2.63, -2.63], "S1": [0.18, -0.18], "S2": [0.07, -0.07], "S3": [0.07, -0.07], "S4": [0.1, -0.1], "S5": [0.05, -0.05]}, "with_spin_orbit": {"sizes_of_spin_moments_μB": {"Cu": 0.18, "Np": 2.41, "S": {"from": 0.05, "to": 0.16}}}, "without_it_on_the_same_k_points": {"sizes_of_spin_moments_μB": {"Cu": 0.2, "Np": 2.63, "S": {"from": 0.05, "to": 0.18}}}, "list_of_orders": [{"order": "the ground state's order (spins opposed in none of the Np–Np pairs at 4.01 Å, all at 6.74 Å and none at 8.75 Å)", "energy_meV_per_magnetic_atom": -8.2}, {"order": "spins opposed in none of the Np–Np pairs at 4.01 Å, none at 6.74 Å and all at 8.75 Å", "energy_meV_per_magnetic_atom": -7.3}, {"order": "spins opposed in none of the Np–Np pairs at 4.01 Å, half at 6.74 Å and none at 8.75 Å", "energy_meV_per_magnetic_atom": -4.3}, {"order": "spins opposed in none of the Np–Np pairs at 4.01 Å, all at 6.74 Å and all at 8.75 Å", "energy_meV_per_magnetic_atom": -0.7}, {"order": "parallel spins", "energy_meV_per_magnetic_atom": 0}, {"order": "spins opposed in all of the Np–Np pairs at 4.01 Å, half at 6.74 Å and half at 8.75 Å", "energy_meV_per_magnetic_atom": 23}]}, "structure": {"cell": {"a": 4.006, "b": 17.054, "c": 12.376}, "sites": [["Sr", "4a", 0, 0.1111, 0], ["Sr", "4a", 0, 0.1173, 0.3608], ["Cu", "4a", 0, 0.4351, 0.2643], ["Np", "4a", 0, 0.1992, 0.6702], ["S", "4a", 0, 0.0491, 0.6729], ["S", "4a", 0, 0.2968, 0.0243], ["S", "4a", 0, 0.3035, 0.318], ["S", "4a", 0, 0.3511, 0.6785], ["S", "4a", 0, 0.501, 0.4218]], "relaxed_in": "r²SCAN", "starting_structure": "a calculated one from the Alexandria database"}, "ground_state": {"method": "r²SCAN", "program": "dft", "energy_above_hull_meV_per_atom": 45}, "notes_on_the_results": {"notes": ["A run with spin–orbit coupling can settle in several states, so it was started both afresh and from the saved density of a run without the coupling. The start from the density gives the values with the coupling, since it ended 213 meV per Np atom below the fresh start, which had no gap, or one under 0.05 eV. These starts can't rule out a still lower state. Each run that read the density was on the DFT code, and its time includes a repeat of the run that saved it.", "By their coarse meshes of k-points, the list's energies can be several meV off.", "Spins are parallel out to 4.01 Å, and opposed in all of the Np–Np pairs at 6.73 Å and in none at 8.01 Å. The spins form alternating (001) layers, 6.2 Å apart.", "This is the lowest state found from eight collinear starts. The list's distances and energies, per Np, are from rougher runs with fewer k-points, on the structure relaxed from parallel spins. With the two compared states relaxed and with the full k-points, this state lies 8.6 meV per Np below parallel spins. The list leaves out further states, from +53 up."]}}